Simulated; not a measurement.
{"formula": "LaGaO2S", "space_group": "P4mm", "property": "electric field gradients and quadrupole couplings", "method": {"name": "r²SCAN", "program": "dft", "known_error": "In our tests on 74 crystals, 83 quadrupole couplings of various elements lay typically 10% from the measured ones, and within 25% four times in five, though small ones can be far off."}, "notes": ["The gradients are for atoms at rest. Vzz is the tensor's principal value of largest size. A coupling is the size of eQVzz/h, for the isotope's tabulated quadrupole moment Q (Stone, IAEA, INDC(NDS)-0833, 2021).", "The remaining notes are on the crystal's structure and ground state.", "The gap in r²SCAN is typically 20 to 30% too narrow, by our tests."], "values": {"sites": {"La": {"Vzz_1e21_V_per_m2": 2.88, "asymmetry": 0.0, "isotope": "139La", "quadrupole_coupling_size_MHz": 14.3, "highest_NQR_line_MHz": 3.07}, "Ga": {"Vzz_1e21_V_per_m2": 0.28, "asymmetry": 0.0, "Vzz_axis": "along c (towards a neighbouring S)", "isotope": "69Ga", "quadrupole_coupling_size_MHz": 1.15, "highest_NQR_line_MHz": 0.576}, "O": {"Vzz_1e21_V_per_m2": 8.23, "asymmetry": 0.55, "isotope": "17O", "quadrupole_coupling_size_MHz": 5.09, "highest_NQR_line_MHz": 1.45}, "S": {"Vzz_1e21_V_per_m2": 9.19, "asymmetry": 0.0, "isotope": "33S", "quadrupole_coupling_size_MHz": 15.4, "highest_NQR_line_MHz": 7.71}}}, "structure": {"cell": {"a": 3.858, "c": 5.664}, "sites": [["La", "1a", 0, 0, 0], ["Ga", "1b", 0.5, 0.5, 0.3632], ["O", "2c", 0.5, 0, 0.2541], ["S", "1b", 0.5, 0.5, 0.7605]], "relaxed_in": "r²SCAN", "starting_structure": "a calculated one from the Open Quantum Materials Database"}, "ground_state": {"method": "r²SCAN", "program": "dft", "energy_above_hull_meV_per_atom": 80, "magnetic_order": "none"}, "notes_on_the_results": {"notes": ["By Löwdin's projections, Ga's p orbital along the axis of Vzz holds 0.51 electrons, and the two across it 0.43 each on average. These counts move charge from anions to cations, so they compare only between sites with like neighbours, and to about 0.03 electron. In our tests an imbalance of under 0.2 electron followed the gradient poorly."]}, "run_times": {"this_property": ["r²SCAN single point with electric field gradients (5 atoms, 490 k-points): 5 s on 4 vCPUs (AMD EPYC).", "r²SCAN single point (5 atoms, 490 k-points): 10 s on 4 vCPUs (AMD EPYC).", "Together these used 60 vCPU-seconds."]}}